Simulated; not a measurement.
{"formula": "Bi(SO4)F", "space_group": "Pnma", "property": "refractive index and optical absorption", "method": {"name": "r²SCAN with spin–orbit coupling, by independent particles, with the shift that would give HSE06's gap without the coupling, and without excitons, local fields or phonons", "program": "dft", "known_error": "In our tests it missed 15 measured gaps of compounds of Tl, Pb or Bi by 0.4 eV on average, mostly too low, and eight refractive indices were 4% too high."}, "notes": ["Each transition is smeared by 0.1 eV, which limits how well an onset is placed.", "The remaining notes are on the crystal's structure and ground state.", "With spin–orbit coupling a gap in r²SCAN is usually too narrow, so it needn't be nearer the real one than the gap without."], "caution": "The crystal's structure or ground state is in some doubt; see the notes after the results.", "structure": {"cell": {"a": 8.633, "b": 7.091, "c": 6.587}, "sites": [["Bi", "4c", 0.0591, 0.25, 0.1649], ["S", "4c", 0.4103, 0.25, 0.8173], ["O", "4c", 0.0216, 0.25, 0.5133], ["O", "4c", 0.25, 0.25, 0.8844], ["O", "8d", 0.058, 0.5841, 0.1832], ["F", "4c", 0.2913, 0.25, 0.3046]], "relaxed_in": "r²SCAN", "starting_structure": "a guess, made by putting other elements into another crystal's structure, and relaxing or resizing it with learned potentials"}, "values": {"refractive_index_at_long_wavelengths": 1.84, "electronic_permittivity": 3.38, "refractive_index_at_589_nm": 1.88, "refractive_index_at_589_nm_by_polarisation": {"along a": 1.88, "along b": 1.89, "along c": 1.87}, "birefringence_at_long_wavelengths": 0.016, "birefringence_at_589_nm": 0.022, "abbe_number": 27, "onset_of_direct_absorption_at_1_per_μm_eV": 4.39, "onset_above_band_gap_eV": 0.01, "onset_of_direct_absorption_at_10_per_μm_eV": 4.58, "direct_absorption_at_589_nm_per_μm": 0, "efficiency_of_an_ideal_solar_cell_0.5_μm_thick_by_direct_absorption_percent": 0.0}, "ground_state": {"method": "r²SCAN", "program": "dft", "energy_above_hull_meV_per_atom": 4, "magnetic_order": "none"}, "notes_on_the_results": {"notes": ["Every transition is moved up by 0.83 eV, which without the coupling would make the least direct gap 5.75 eV, as in HSE06. The coupling narrows r²SCAN's least direct gap by 1.36 eV, to 3.56 eV, which the shift makes 4.39 eV. It narrows r²SCAN's band gap by 1.34 eV, and the same change turns the 5.71 eV in HSE06 into 4.37 eV.", "All polarisations reach 1 per μm together, at 4.39 eV.", "Up to 11 eV, the mean ε₂, smoothed by 0.1 eV, has peaks of 2.7 at 5.9 eV, 3.8 at 7.5 eV and 2.3 at 9.5 eV.", "Without the coupling, by the same functional and shift, absorption would reach 1 per μm at 5.75 eV, which is 0.04 eV above its band gap of 5.71 eV; the spread between polarisations would be 0.10 eV; the index at 589 nm would be 1.83; the Abbe number would be 37.9; a film's efficiency would be 0.0%.", "The remaining notes are on the crystal's structure and ground state.", "Learned potentials relaxed some other structures of this formula and put them higher, and DFT didn't calculate them, so one may still be lower.", "Without spin–orbit coupling, a wide gap in r²SCAN of an oxide of Bi is typically within about 10% of the measured edge of absorption."]}, "run_times": {"this_property": ["r²SCAN single point (28 atoms, 24 k-points): 13 s on 4 vCPUs (AMD EPYC).", "HSE06 single point with band energies (28 atoms, 3×3×3 k-mesh, bands at 10 k-points): 40 s on 16 vCPUs (AMD EPYC).", "r²SCAN+SOC single point with band energies (28 atoms, 24 k-points, with a search for the band edges over many further k-points): 16 s on 16 vCPUs (AMD EPYC).", "r²SCAN+SOC single point with independent-particle optics (28 atoms, 54 k-points, 1,458-point k-mesh for the optics, 380 bands): 17 min on 16 vCPUs (AMD EPYC).", "r²SCAN single point with independent-particle optics (28 atoms, 54 k-points, 1,458-point k-mesh for the optics, 190 bands): 1.9 min on 16 vCPUs (AMD EPYC).", "r²SCAN single point with independent-particle optics (28 atoms, 48 k-points, 24-point k-mesh for the optics, 190 bands, k·p interpolation between the k-points): 94 s on 4 vCPUs (AMD EPYC).", "Together these used 5.5 vCPU-hours."]}}